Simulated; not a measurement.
{"formula": "PbCo2Cl6", "space_group": "C2/m", "property": "refractive index and optical absorption", "method": {"name": "r²SCAN+U+rVV10 by independent particles, moved to HSE06's gap, without excitons, local fields, phonons or spin–orbit coupling", "program": "dft", "known_error": "We have no test on magnets, and in our tests on 54 other crystals with direct gaps over 1.2 eV, it missed the refractive index measured below the gap by 3% on average."}, "notes": ["In a magnet one shift for all transitions is crude, and those within an ion's own shell, which colour many such crystals, are missing. Local fields would lower the index and the absorption most for light polarised perpendicular to its layers. In our tests on four layered semiconductors, that index less the one within the layers was 0.2 to 0.6 too high, so a large birefringence may be half the real one, and a small one many times too small or of the wrong sign. If p, d or f levels of Pb form a band edge, spin–orbit coupling mixes them, which can brighten a weak or forbidden transition, though not one that parity forbids.", "Spin–orbit coupling, which is left out, narrows the band gap by an estimated 0.15 eV, and may move the onsets by as much.", "The onsets share the error of HSE06's gap. In our tests on 44 magnetic insulators of 3d metals, HSE06 missed the measured gap, mostly an edge of absorption, by 0.7 eV on average, and was usually too wide.", "The remaining notes are on the crystal's structure and ground state.", "In our tests on five chlorides and bromides, the gap in r²SCAN with a U was up to 1.5 eV too narrow.", "With spin–orbit coupling a gap in r²SCAN+U+rVV10 is usually too narrow, so it needn't be nearer the real one than the gap without.", "r²SCAN+U+rVV10 can choose the wrong magnetic order, or give one to a crystal that really has none."], "values": {"refractive_index_at_long_wavelengths": 1.86, "electronic_permittivity": 3.46, "refractive_index_at_589_nm": 1.91, "refractive_index_at_589_nm_by_polarisation": {"along b": 1.89, "at 10° from c": 1.91, "nearly perpendicular to the bc plane": 1.93}, "birefringence_at_long_wavelengths": 0.035, "birefringence_at_589_nm": 0.04, "abbe_number": 23, "onset_of_direct_absorption_at_1_per_μm_eV": 4.0, "onset_above_band_gap_eV": 0.1, "onset_of_direct_absorption_at_10_per_μm_eV": 4.31, "direct_absorption_at_589_nm_per_μm": 0, "efficiency_of_an_ideal_solar_cell_0.5_μm_thick_by_direct_absorption_percent": 0.0}, "structure": {"cell": {"a": 12.714, "b": 3.894, "c": 9.991, "beta": 91.47}, "sites": [["Pb", "2a", 0, 0, 0], ["Co", "4i", 0.271, 0, 0.2935], ["Cl", "4i", 0.0959, 0, 0.2596], ["Cl", "4i", 0.1693, 0, 0.6068], ["Cl", "4i", 0.3475, 0, 0.084]], "relaxed_in": "r²SCAN+U+rVV10 (U = 2.3 eV on Co)", "starting_structure": "a calculated one from the Alexandria database"}, "ground_state": {"method": "r²SCAN+U+rVV10", "program": "dft", "energy_above_hull_meV_per_atom": 115, "magnetic_order": "antiferromagnetic"}, "notes_on_the_results": {"notes": ["Every transition is moved up by 0.87 eV, which makes the least direct gap 3.99 eV, as in HSE06. The band gap in HSE06 is 3.90 eV, and without phonons nothing is absorbed between the two.", "The transition across r²SCAN+U+rVV10's least direct gap is weak: its Kane energy 2|p|²/m is 0.13 eV, as a mean over polarisations. The first transition at that point whose mean Kane energy is 1 eV or more lies 1.98 eV higher.", "The polarisations' onsets lie close together: their spread, from where one reaches 1 per μm to where all do, is 0.06 eV.", "Up to 11 eV, the mean ε₂, smoothed by 0.1 eV, has peaks of 1.1 at 4.4 eV and 5.0 at 6.5 eV."]}, "run_times": {"this_property": ["HSE06 single point with band energies (18 atoms, 12 k-points, bands at 8 k-points, spin-polarised): 2.2 min on 16 vCPUs (Intel Xeon).", "r²SCAN+U+rVV10 single point with independent-particle optics (18 atoms, 96 k-points, 199 bands, k·p interpolation between the k-points, spin-polarised): 5.5 min on 16 vCPUs (Intel Xeon).", "r²SCAN+U+rVV10 single point with independent-particle optics (18 atoms, 96 k-points, 1 k-point for the optics, 58 empty bands, spin-polarised): 2.3 min on 16 vCPUs (Intel Xeon).", "Together these used 2.7 vCPU-hours."]}}